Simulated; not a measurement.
{"formula": "SrNiGe2", "space_group": "Cmcm", "property": "surface energy and work function", "of": {"face": "(0 1 0)", "termination": "Ge, with Sr at 1.10 Å beneath it as cut"}, "method": {"name": "r²SCAN on a slab", "program": "dft", "known_error": "In our r²SCAN tests, work functions were 0.2 eV too low on average and up to 0.7 (37 faces of 16 crystals), and five elements' mean surface energies within 21% of measurement; compounds' are untested."}, "notes": ["The surface stress is rough: in our test on one face of a metal, it went from 0.8 to 1.9 N/m with the mesh and the thickness.", "The cut breaks 21.7 Sr–Ge (3.40 Å) and 10.9 Ge–Ge (2.57 Å) bonds per nm², for the two new faces together.", "The slab is bare and stoichiometric. A learned potential (PET-OMat) chose its cut and starting positions, from which r²SCAN relaxed it. A reconstruction may have been missed, and no other thickness was tried."], "values": {"surface_energy_J_per_m2": 1.15, "work_function_eV": 3.81, "tensile_surface_stress_averaged_over_directions_N_per_m": -1.6, "outer_atoms_move_out_from_slab_middle_A": {"Ge": -0.36}}, "structure": {"cell": {"a": 4.402, "b": 17.165, "c": 4.179}, "sites": [["Sr", "4c", 0, 0.1077, 0.25], ["Ni", "4c", 0, 0.3178, 0.25], ["Ge", "4c", 0, 0.4565, 0.25], ["Ge", "4c", 0, 0.7493, 0.25]], "relaxed_in": "r²SCAN", "starting_structure": "a calculated one from the Materials Project", "slab": {"atoms": 32, "thickness_A": 17.2, "surface_cell": {"a": 6.07, "b": 6.07, "gamma": 87.0}}}, "ground_state": {"method": "r²SCAN", "program": "dft", "energy_above_hull_meV_per_atom": 0, "magnetic_order": "none"}, "notes_on_the_results": {"notes": ["Relaxing forms new Ge–Ge bonds of 2.50 Å in place of severed ones, and doubles the face's cell."]}, "run_times": {"this_property": ["The learned potential PET-OMat, first guess at the structure, which DFT may not use (8 atoms): 14 s on 4 vCPUs (AMD EPYC).", "The learned potential PET-OMat, screening and relaxations of candidate slabs, 3 runs (at most 112 atoms): from 19 s (1 face) to 2.8 min (13 faces) on 16 vCPUs (Intel Xeon), summing to 3.6 min.", "r²SCAN relaxation in a fixed cell, 3 runs (cell with vacuum): from 31 s (24 atoms, 45 k-points, 4 steps) to 54 s (24 atoms, 45 k-points, 5 steps) on 16 vCPUs (AMD EPYC), summing to 2.2 min.", "r²SCAN single point, 6 runs: from 18 s (8 atoms, 1,456 k-points) to 77 s (32 atoms, 81 k-points, cell with vacuum) on 16 vCPUs (AMD EPYC), summing to 4.0 min.", "Together these used 2.6 vCPU-hours.", "These runs were for 3 cuts of its faces together."]}}